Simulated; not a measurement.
{"material": "rutile TiO₂ with 1 La for Ti and 1 Ta for Ti in 8 formula units, in the lowest arrangement found, stress-free", "wanted": "its energy against competing phases", "series": ["rutile TiO₂ with 1 M for Ti and 1 Ta for Ti in 8 formula units, in the lowest arrangement found, stress-free: M changes", "rutile TiO₂ with 1 La for Ti in 8 formula units, made neutral, in the lowest arrangement found, stress-free: what makes it neutral changes", "rutile TiO₂ with 1 La for Ti and 1 M for Ti in 8 formula units, in the lowest arrangement found, stress-free: M changes", "rutile TiO₂ with n times 1 La for Ti and 1 Ta for Ti, in the lowest arrangement found, stress-free: the share changes"], "method": "Plane-wave PAW DFT in VASP 6.6.1 (a patched build, r10 and r13), at 0 K and without spin, in a neutral periodic cell, Ti₆LaTaO₁₆. It has a cutoff of 600 eV, mostly the GW potentials, a correction for Pulay stress, and 16 k-points, moved a quarter of a step off Γ. The learned potential PET-MAD relaxed all 4 distinct arrangements of the added and missing atoms. It then searched for distortions from 37 shaken starts, and PBEsol relaxed its lowest 3 minima and went on from the lowest. As the cell repeats, its added La and Ta atoms form endless rows of sites under 4.7 Å apart. Each functional relaxed the atoms and the lattice itself, and went on downhill wherever a vibration at Γ was unstable, alone or with a strain, whose stiffness was taken from the learned potential. So only distortions with this cell's period were tried. PBEsol had put another form of the rutile cell, with 2.0% less volume, within 7 meV per formula unit of its own, so r²SCAN+rVV10 and the LDA then relaxed it too. Since the functionals then had different forms of the rutile cell, PBEsol relaxed another functional's form too. That gave no minimum of this phase over 0.5 meV per formula unit below the one that each functional already had, which may be such a form itself. Each functional's values are for the lowest minimum of this phase that it reached, to within 0.5 meV per formula unit, and any force constants that it takes from PBEsol are for PBEsol's own relaxation of that form or of its start. Each other phase has its own search and relaxations, in a cell and on a k-mesh of its own. The α-PbO₂-type cell had no test of its vibrations in DFT. HSE06's energies are for the r²SCAN+rVV10 structures, as PBEsol's on a fine k-mesh plus the hybrid's change from it on a coarse one.", "definitions": "A formula unit is that of the undoped host, TiO₂, with its share of any added or missing atoms. Energies have no zero-point or thermal part, and no surfaces. A cell's framework is the bonds of the cations on Ti's sites, up to 1.3 times each one's mean length. The cell counts as its phase while it keeps most of the ideal framework's bonds, gains few others, and keeps roughly its shape, so it may be tilted, distorted, or rebuilt around a dopant. Coordinations are Hoppe's effective ones.", "known_errors": ["Against measurements, where the first method is judged by marks that were set beforehand.", "The enthalpy from undoped rutile to anatase, brookite and α-PbO₂-type TiO₂, in r²SCAN+rVV10, PBEsol, the LDA and HSE06: 3 changes are off by 169%, 287%, 240% and 305% of their mean size (mark 50%); the sign is right in 0, 0, 0 and 0 of 3 (mark 100%). That misses.", "Every method here puts undoped anatase, brookite and α-PbO₂-type TiO₂ below rutile, though all three are measured to lie above it.", "In four cases, finer k-meshes moved these energies by up to 1.5 meV per formula unit (6% of that difference), and HSE06's by up to 4 meV (1% of that one).", "A doped cell is one arrangement, and not an average over them. So the arrangement, and the cell's shape, can decide the sign of a change, and of a trend with the share.", "The learned potential slightly favours polar forms. Of the first 135 cells that were searched again from another seed, two ended lower, by 1 and 4 meV per formula unit. "], "doubts": ["Some of these results are doubtful; see the notes after them."], "the anatase phase's energy over the rutile one's, in meV per formula unit": {"r²SCAN+rVV10": -65.2, "PBEsol": -88.1, "LDA": -96.4, "HSE06": -105.1, "methods_agree_on_the_sign": "yes"}, "the α-PbO₂-type phase's energy over the rutile one's, in meV per formula unit": {"r²SCAN+rVV10": -138.7, "PBEsol": -95.2, "LDA": -173.9, "HSE06": -42.8, "methods_agree_on_the_sign": "yes"}, "changes": {"from": "rutile TiO₂, stress-free", "the anatase phase's energy over the rutile one's, in meV per formula unit": {"r²SCAN+rVV10": -60.9, "PBEsol": -25.3, "LDA": -61.8, "HSE06": -13.8, "methods_agree_on_the_sign": "yes"}, "the α-PbO₂-type phase's energy over the rutile one's, in meV per formula unit": {"r²SCAN+rVV10": -112.1, "PBEsol": -72.8, "LDA": -145.4, "HSE06": -36.6, "methods_agree_on_the_sign": "yes"}}, "each_phase_in_r²SCAN+rVV10": {"rutile": {"space_group": "P1", "a_b_c_A": [4.881, 4.895, 3.067], "volume_per_formula_unit_A3": 36.35, "mean_bond_A_and_coordination": {"Ti": [1.907, 4.9], "La": [2.362, 6.0], "Ta": [1.981, 5.9]}, "framework's_bonds": {"ideal": 48, "lost": 4, "new": 1}, "largest_shift_from_an_ideal_site_A": 0.54, "HSE06_gap_eV": 4.13}, "anatase": {"space_group": "P1", "a_b_c_A": [3.804, 3.771, 10.476], "volume_per_formula_unit_A3": 37.56, "mean_bond_A_and_coordination": {"Ti": [1.938, 5.6], "La": [2.351, 5.7], "Ta": [1.971, 5.9]}, "framework's_bonds": {"ideal": 48, "lost": 1, "new": 0}, "largest_shift_from_an_ideal_site_A": 0.78, "HSE06_gap_eV": 3.76}, "α-PbO₂-type": {"space_group": "C2", "a_b_c_A": [4.641, 5.499, 5.037], "volume_per_formula_unit_A3": 32.07, "mean_bond_A_and_coordination": {"Ti": [1.943, 5.5], "Ta": [2.094, 7.1], "La": [2.412, 7.4]}, "framework's_bonds": {"ideal": 48, "lost": 0, "new": 4}, "largest_shift_from_an_ideal_site_A": 0.81, "HSE06_gap_eV": 4.06}}, "notes_on_the_results": {"doubts": ["The rutile cell ends in another form in PBEsol than in the LDA, so their values are for different structures, in which some distances differ by about 0.5 Å or more, even at one volume.", "The rutile cell is partly rebuilt, since in r²SCAN+rVV10, PBEsol and the LDA its framework has 1 bond that the ideal phase lacks.", "The α-PbO₂-type cell is partly rebuilt, since its framework has 4 bonds that the ideal phase lacks."]}, "run_times": ["a search with the learned potential PET-MAD, 3 runs (24 atoms): 86 to 166 s each on 16 vCPUs (AMD EPYC, Intel Xeon).", "PBEsol relaxation in VASP, 13 runs (24 atoms): 144 to 1,226 s each on 16 vCPUs (AMD EPYC, Intel Xeon).", "PBEsol forces on displaced atoms in VASP, 30 runs (24 atoms): 694 to 2,067 s each on 16 vCPUs (AMD EPYC, Intel Xeon).", "r²SCAN+rVV10 relaxation in VASP, 10 runs (24 atoms): 801 to 2,225 s each on 16 vCPUs (AMD EPYC, Intel Xeon).", "PBEsol permittivity and Born charges by perturbation theory in VASP, 4 runs (24 atoms): 590 to 2,050 s each on 16 vCPUs (AMD EPYC, Intel Xeon).", "r²SCAN+rVV10 forces on displaced atoms in VASP, 18 runs (24 atoms): 531 to 1,256 s each on 16 vCPUs (AMD EPYC, Intel Xeon).", "LDA relaxation in VASP, 5 runs (24 atoms): 222 to 716 s each on 16 vCPUs (AMD EPYC, Intel Xeon).", "LDA forces on displaced atoms in VASP, 14 runs (24 atoms): 148 to 1,402 s each on 16 vCPUs (AMD EPYC, Intel Xeon).", "r²SCAN+rVV10 relaxation under constant forces in VASP, 2 runs (24 atoms): 1,738 to 1,769 s each on 16 vCPUs (AMD EPYC).", "r²SCAN+rVV10 levels on a fine mesh in VASP (24 atoms): 715 s on 16 vCPUs (AMD EPYC).", "PBEsol relaxation under constant forces in VASP, 2 runs (24 atoms): 209 to 300 s each on 16 vCPUs (AMD EPYC, Intel Xeon).", "PBEsol levels on a fine mesh in VASP, 4 runs (24 atoms): 334 to 482 s each on 16 vCPUs (AMD EPYC).", "LDA permittivity and Born charges by perturbation theory in VASP (24 atoms): 1,453 s on 16 vCPUs (AMD EPYC).", "LDA relaxation under constant forces in VASP, 2 runs (24 atoms): 384 to 418 s each on 16 vCPUs (AMD EPYC).", "LDA levels on a fine mesh in VASP (24 atoms): 283 s on 16 vCPUs (AMD EPYC).", "HSE06 single point in VASP, 3 runs (24 atoms): 1,031 to 3,537 s each on 32 vCPUs (AMD EPYC).", "dielectric-dependent hybrid single point in VASP (24 atoms): 1,101 s on 32 vCPUs (AMD EPYC).", "r²SCAN+rVV10 permittivity and Born charges in finite fields in VASP (24 atoms): 2,612 s on 32 vCPUs (AMD EPYC).", "a search with the learned potential PET-MAD (24 atoms): 127 s on 32 vCPUs (AMD EPYC)."]}